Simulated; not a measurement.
{"formula": "Mg2In2Sn", "space_group": "C2/c", "property": "plasma frequency and Fermi velocity", "method": {"name": "r²SCAN", "program": "The DFT code and BoltzTraP2 26.3.1", "known_error": "In our tests on 28 metals, its plasma frequencies missed the measured ones by 13% in the median and were mostly too high, most of all in the magnets Fe and FeSn, at 1.7 and 2.6 times the measured."}, "notes": ["BoltzTraP2 interpolated the bands from 4730 irreducible k-points. The sums over the Fermi surface are at 300 K, without spin–orbit coupling. The plasma frequency is Drude's, unscreened. All electrons are taken to have one mean free path λ, which isn't calculated. Correlations that make electrons heavier are left out."], "structure": {"cell": {"a": 14.506, "b": 5.104, "c": 8.071, "beta": 121.78}, "sites": [["Mg", "8f", 0.0789, 0.1887, 0.1678], ["In", "8f", 0.1822, 0.3101, 0.6099], ["Sn", "4e", 0, 0.6891, 0.25]], "relaxed_in": "r²SCAN", "starting_structure": "a calculated one from the Alexandria database"}, "values": {"plasma_frequency_eV": 6.56, "rms_fermi_velocity_1e5_m_per_s": 10.6, "resistivity_times_mean_free_path_1e-16_ohm_m2": 12.8, "lowest_plasma_frequency_eV": 6.34, "highest_plasma_frequency_eV": 6.87, "resistivity_times_mean_free_path_along_best_axis_1e-16_ohm_m2": 11.7, "resistivity_times_mean_free_path_along_worst_axis_1e-16_ohm_m2": 13.7}, "ground_state": {"method": "r²SCAN", "program": "dft", "energy_above_hull_meV_per_atom": 111, "magnetic_order": "none"}, "notes_on_the_results": {"notes": ["The plasma frequency is 6.87 eV at 15° from the normal to the ab plane, 6.46 at 15° from a and 6.34 along b, with a root mean square of 6.56. On their own k-mesh, these sums have 0.37 states per eV and atom at the Fermi level.", "The resistivity times λ is 11.7 × 10⁻¹⁶ Ω m² at 13° from the normal to the ab plane, 13.3 at 13° from a and 13.7 along b, with a harmonic mean of 12.8."]}, "run_times": {"this_property": ["r²SCAN single point with band energies, 10 runs (10 atoms, 192 k-points): from 14 s (bands at 320 k-points) to 69 s (bands at 2,365 k-points) on 16 vCPUs, summing to 4.5 min.", "BoltzTraP2, band interpolation and Boltzmann transport, 4 runs (10 atoms, 6 bands): from 13 s (85 irreducible k-points) to 31 s (1,796 irreducible k-points) on 4 vCPUs (AMD EPYC), summing to 84 s.", "BoltzTraP2, band interpolation and Boltzmann transport (10 atoms, 6 bands, 4,730 irreducible k-points): 60 s on 32 vCPUs (Intel Xeon).", "Together these used 1.8 vCPU-hours."]}}